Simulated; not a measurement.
{"formula": "CuGaAl4", "space_group": "C2/m", "property": "plasma frequency and Fermi velocity", "method": {"name": "r²SCAN", "program": "The DFT code and BoltzTraP2 26.3.1", "known_error": "In our tests on 28 metals, its plasma frequencies missed the measured ones by 13% in the median and were mostly too high, most of all in the magnets Fe and FeSn, at 1.7 and 2.6 times the measured."}, "notes": ["BoltzTraP2 interpolated the bands from 4521 irreducible k-points. The sums over the Fermi surface are at 300 K, without spin–orbit coupling. The plasma frequency is Drude's, unscreened. All electrons are taken to have one mean free path λ, which isn't calculated. Correlations that make electrons heavier are left out."], "values": {"plasma_frequency_eV": 9.4, "rms_fermi_velocity_1e5_m_per_s": 12.5, "resistivity_times_mean_free_path_1e-16_ohm_m2": 7.39, "lowest_plasma_frequency_eV": 8.81, "highest_plasma_frequency_eV": 10.01, "resistivity_times_mean_free_path_along_best_axis_1e-16_ohm_m2": 6.62, "resistivity_times_mean_free_path_along_worst_axis_1e-16_ohm_m2": 8.22}, "structure": {"cell": {"a": 14.17, "b": 2.859, "c": 4.77, "beta": 109.32}, "sites": [["Cu", "2a", 0, 0, 0], ["Ga", "2d", 0, 0.5, 0.5], ["Al", "4i", 0.1657, 0, 0.8373], ["Al", "4i", 0.3384, 0, 0.6729]], "relaxed_in": "r²SCAN", "starting_structure": "a calculated one from the Alexandria database"}, "ground_state": {"method": "r²SCAN", "program": "dft", "energy_above_hull_meV_per_atom": 112, "magnetic_order": "none"}, "notes_on_the_results": {"notes": ["The plasma frequency is 10.01 eV along a, 9.33 along b and 8.81 normal to the ab plane, with a root mean square of 9.40. On their own k-mesh, these sums have 0.33 states per eV and atom at the Fermi level.", "The resistivity times λ is 6.62 × 10⁻¹⁶ Ω m² along a, 7.48 along b and 8.22 normal to the ab plane, with a harmonic mean of 7.39."]}, "run_times": {"this_property": ["r²SCAN single point with band energies (6 atoms, 480 k-points, bands at 213 k-points): 18 s on 4 vCPUs (Intel Xeon).", "r²SCAN single point with band energies, 7 runs (6 atoms, 480 k-points): from 4 s (bands at 320 k-points) to 20 s (bands at 1,662 k-points) on 16 vCPUs, summing to 78 s.", "BoltzTraP2, band interpolation and Boltzmann transport, 3 runs (6 atoms, 5 bands): from 7 s (213 irreducible k-points) to 20 s (1,662 irreducible k-points) on 4 vCPUs (AMD EPYC), summing to 35 s.", "BoltzTraP2, band interpolation and Boltzmann transport (6 atoms, 5 bands, 4,521 irreducible k-points): 50 s on 32 vCPUs (AMD EPYC).", "Together these used 51 vCPU-minutes."]}}